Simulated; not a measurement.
{"material": "amorphous SiO₂/largely crystalline HfO₂ with an oxide layer of 75% B and 25% Lu", "family": "dipole layers between amorphous silica and largely crystalline hafnia", "design": {"dopant": "Lu", "codopant": "B", "share": 75}, "added_cations_1e14_per_cm2": {"B": 5.44, "Lu": 1.81}, "method": "Learned potentials made this structure. NEP89 quenched the two films, and PET-MAD relaxed them, and then, with every mass set to 25 u, melted the middle of the stack at 5000 K, held it at 3200 K for 4.5 ps, cooled it to 1400 K in 9 ps and then to 100 K, and relaxed it. r²SCAN at 500 eV (PAW, Γ point, dipole correction) then relaxed it for up to 12 steps, towards 0.12 eV/Å. Atoms tagged 0 stayed where the potentials put them, and those tagged 2 moved as one body. The undoped stacks' and crystalline oxides' values were calculated beforehand in the DFT code, with the same PAW files. A threshold shift is the vacuum step of a blank, which is the same stack with a layer of HfO₂, less this stack's.", "check_against_measurements": "This method missed its check: for six elements, differences between mean shifts were 0.32 V off, where 0.25 was allowed and predicting no change gives 0.44. That supports a large change's direction, and not its size. The other quantities are unchecked. No measured shift was compared for B. No measured shift was compared for Lu.", "limits": "There is no silicon channel, gate metal or fixed charge, and the layer was put at the interface by hand. The potentials have no explicit long-range electrostatics. PET-MAD's energies favour large dipoles more than r²SCAN's do, so it probably exaggerates differences between layers. The slab's free faces can set its gap. The melt's height is fixed by an assumed volume for each oxide, which the added thickness mostly repeats.", "note": "This is one small glass. Its step scatters from glass to glass by 0.6 to 1.2 V, depending on the layer, so only the mean of many is a prediction. A state's shares are as the DFT code divides it among the atoms, and another division would give other shares.", "zero_of_the_shifts": "The blank only adds HfO₂ to HfO₂, which should shift nothing, yet its vacuum step lies 0.26 ± 0.05 V from that of the stack with no layer, for an unknown cause. So the zero of these shifts is unsure by about that much, and those from the blank were mostly more negative than the measured ones. This layer's mean shift is negative from the blank and positive from the stack with no layer, so the calculation doesn't show which way it moves a threshold.", "threshold_shift_of_all_cells_V": {"mean": -0.133, "standard_error": 0.079, "cells": 128, "mean_from_the_stack_with_no_layer": 0.132}, "r2SCAN": {"vacuum_step_hafnia_less_silica_eV": -0.098, "slab_gap_eV": 4.145, "highest_filled_state_shares": {"O": 0.96, "Si": 0.0, "Hf": 0.04, "B": 0.0, "Lu": 0.0}, "lowest_empty_state_shares": {"O": 0.66, "Si": 0.12, "Hf": 0.04, "B": 0.02, "Lu": 0.16}, "threshold_shift_V": -1.179, "largest_force_left_eV_per_angstrom": 0.36, "dopants": {"B": {"effective_coordination_number": 2.91, "oxygen_bond_angstrom": 1.367, "share_of_its_oxygens_on_Si": 0.29, "share_of_its_oxygens_on_Hf": 0.59}, "Lu": {"effective_coordination_number": 4.22, "oxygen_bond_angstrom": 2.116, "share_of_its_oxygens_on_Si": 0.56, "share_of_its_oxygens_on_Hf": 0.33}}, "Si_O_Si_bridges": 41, "oxygens_on_one_Si": 14, "O_O_bonds": 0}, "structure_from_the_learned_potentials": {"cell_angstrom": [10.5, 10.5, 29.0], "elements": "O O O O O O Si O Si Si Si O O O O O Si Si Si O O O O O O Si Si Si O O O Si O O O O Si O O O O Si O O O O Si Si O O Si Si O O Si O O O O O Si Si Si Si O O O Si O O O Si O O Hf O O Hf Hf Hf O O O Hf O O O O Hf O O O Hf O O Hf O O O O Hf O Hf O O Hf O O O O O O Hf Hf Hf O Hf Hf O O O Hf Hf O Hf O O O Hf O Hf O O O O O O O O Hf Hf O O Hf O B B B B O O O B O Lu O O O B O O O Lu O", "tags": "01000110010010111010110110011101111010000110111101110000110000011010101022221112112112212212212122211122122221112211111112221112121121212122221111111111111111111111", "positions_angstrom": [[2.609, 7.785, 8.361], [6.987, 7.711, 12.297], [5.663, 5.964, 8.578], [4.306, 8.141, 6.412], [8.296, 1.01, 6.249], [9.225, 8.489, 11.245], [9.168, 2.018, 11.297], [8.242, 5.737, 7.573], [5.286, 4.387, 8.512], [0.258, 5.536, 12.883], [10.488, 8.053, 6.527], [6.395, 3.799, 7.502], [1.939, 4.312, 10.063], [2.153, 3.563, 5.793], [5.483, 3.628, 9.94], [1.312, 9.761, 9.509], [2.745, 4.44, 11.458], [8.825, 5.439, 6.086], [1.289, 8.205, 9.142], [3.838, 4.085, 7.85], [5.321, 1.027, 10.467], [3.132, 2.962, 12.047], [0.274, 1.742, 6.082], [7.649, 2.274, 10.779], [5.517, 7.162, 17.964], [6.728, 1.001, 6.579], [0.624, 3.317, 6.327], [1.114, 0.015, 16.585], [7.692, 7.002, 9.85], [9.903, 0.654, 10.798], [6.477, 1.127, 8.207], [5.941, 0.055, 9.348], [2.034, 0.559, 15.326], [6.958, 9.541, 10.191], [5.658, 2.624, 12.464], [6.797, 8.0, 7.597], [0.834, 3.305, 9.456], [1.538, 8.068, 6.009], [9.853, 0.628, 8.277], [2.889, 5.972, 6.337], [6.051, 10.086, 6.156], [10.333, 7.38, 11.509], [1.413, 1.792, 9.427], [4.785, 4.361, 5.433], [3.465, 2.097, 16.423], [3.966, 5.456, 11.552], [4.225, 2.716, 13.227], [0.381, 0.555, 9.514], [9.567, 6.902, 5.789], [10.067, 3.205, 10.545], [5.572, 6.949, 16.358], [7.637, 8.239, 10.892], [9.976, 4.324, 5.757], [4.895, 9.647, 8.477], [7.15, 6.618, 8.39], [6.222, 2.207, 5.596], [10.158, 3.557, 16.036], [1.107, 7.439, 10.548], [7.487, 4.775, 5.324], [0.604, 3.731, 7.881], [3.409, 4.463, 6.316], [5.507, 8.925, 7.159], [6.265, 3.812, 5.882], [6.037, 2.433, 10.894], [2.173, 10.433, 17.888], [0.049, 7.833, 8.178], [8.429, 6.86, 14.127], [2.859, 7.511, 6.777], [9.789, 5.823, 11.602], [9.984, 9.557, 6.178], [4.308, 6.176, 15.66], [9.77, 0.587, 6.67], [8.819, 3.722, 21.662], [1.826, 8.972, 21.669], [7.069, 10.386, 22.148], [3.569, 1.326, 23.677], [6.175, 1.444, 16.284], [3.97, 0.965, 18.249], [1.836, 3.882, 19.58], [5.321, 2.473, 23.25], [0.458, 7.236, 13.094], [1.971, 4.769, 17.657], [3.574, 9.018, 23.628], [1.954, 9.006, 19.526], [0.675, 9.058, 16.19], [1.822, 6.251, 21.86], [7.072, 6.577, 23.672], [8.095, 1.656, 18.69], [7.07, 5.136, 22.146], [1.821, 3.723, 21.665], [9.153, 7.168, 18.739], [5.324, 3.72, 21.664], [3.57, 10.385, 22.151], [7.049, 7.78, 19.831], [8.82, 8.97, 21.666], [3.463, 4.272, 16.316], [0.072, 6.577, 23.674], [5.319, 0.999, 21.862], [7.071, 1.328, 23.672], [7.075, 10.406, 19.93], [8.552, 5.046, 15.594], [7.742, 0.904, 14.76], [8.82, 2.474, 23.247], [3.572, 3.768, 23.622], [3.524, 7.765, 19.765], [1.823, 7.722, 23.252], [1.821, 1.0, 21.861], [0.07, 1.328, 23.675], [3.573, 6.575, 23.673], [4.954, 4.245, 17.606], [6.971, 6.061, 16.411], [3.595, 4.921, 20.083], [0.071, 10.387, 22.15], [3.571, 5.136, 22.146], [8.718, 9.018, 19.423], [0.342, 5.2, 19.878], [5.118, 3.764, 19.52], [7.388, 6.168, 18.545], [6.802, 4.892, 19.9], [0.026, 9.788, 19.934], [0.483, 2.522, 19.089], [5.322, 7.723, 23.248], [1.821, 2.473, 23.25], [0.07, 9.018, 23.625], [5.195, 8.632, 19.542], [3.711, 10.292, 19.935], [8.109, 9.419, 17.48], [8.821, 0.997, 21.86], [0.25, 6.084, 17.995], [5.319, 8.971, 21.663], [6.664, 9.968, 16.353], [5.252, 9.881, 17.791], [5.322, 6.248, 21.857], [5.779, 1.764, 19.165], [7.068, 9.019, 23.622], [9.064, 1.811, 12.922], [7.071, 3.77, 23.624], [10.368, 0.986, 16.867], [0.068, 3.77, 23.621], [0.071, 5.138, 22.147], [8.822, 7.723, 23.251], [8.822, 6.25, 21.86], [1.283, 7.63, 18.367], [9.61, 2.553, 17.801], [1.701, 5.018, 12.565], [3.091, 1.381, 15.278], [7.129, 1.995, 15.467], [8.806, 0.741, 13.799], [7.004, 1.143, 19.263], [10.057, 6.38, 16.084], [9.374, 10.047, 13.843], [10.152, 4.599, 14.045], [7.398, 6.736, 13.257], [1.811, 3.974, 15.047], [4.678, 5.873, 13.445], [3.381, 2.526, 19.251], [3.832, 1.43, 14.119], [8.778, 4.704, 17.723], [0.506, 3.963, 15.079], [5.871, 8.304, 15.504], [4.318, 3.973, 14.271], [6.666, 5.613, 13.409], [9.976, 8.256, 14.795], [7.561, 3.252, 15.431]]}, "structure_after_r2SCAN": {"cell_angstrom": [10.5, 10.5, 29.0], "elements": "O O O O O O Si O Si Si Si O O O O O Si Si Si O O O O O O Si Si Si O O O Si O O O O Si O O O O Si O O O O Si Si O O Si Si O O Si O O O O O Si Si Si Si O O O Si O O O Si O O Hf O O Hf Hf Hf O O O Hf O O O O Hf O O O Hf O O Hf O O O O Hf O Hf O O Hf O O O O O O Hf Hf Hf O Hf Hf O O O Hf Hf O Hf O O O Hf O Hf O O O O O O O O Hf Hf O O Hf O B B B B O O O B O Lu O O O B O O O Lu O", "tags": "01000110010010111010110110011101111010000110111101110000110000011010101022221112112112212212212122211122122221112211111112221112121121212122221111111111111111111111", "positions_angstrom": [[2.609, 7.785, 8.361], [6.897, 7.98, 12.185], [5.663, 5.964, 8.578], [4.306, 8.141, 6.412], [8.296, 1.01, 6.249], [9.229, 8.66, 11.136], [9.135, 2.212, 11.234], [8.242, 5.737, 7.573], [5.286, 4.387, 8.512], [0.13, 5.75, 12.902], [10.488, 8.053, 6.527], [6.395, 3.799, 7.502], [1.948, 4.413, 10.012], [2.153, 3.563, 5.793], [5.439, 3.696, 9.966], [1.263, 9.794, 9.535], [2.606, 4.66, 11.475], [8.825, 5.439, 6.086], [1.285, 8.239, 9.132], [3.838, 4.085, 7.85], [5.282, 1.091, 10.47], [3.219, 3.258, 12.028], [0.274, 1.742, 6.082], [7.598, 2.343, 10.718], [5.304, 8.074, 17.883], [6.728, 1.001, 6.579], [0.624, 3.317, 6.327], [0.831, 0.911, 16.529], [7.689, 7.077, 9.832], [9.873, 0.818, 10.813], [6.477, 1.127, 8.207], [5.898, 0.115, 9.343], [1.711, 1.639, 15.334], [6.991, 9.662, 10.094], [5.671, 2.768, 12.495], [6.797, 8.0, 7.597], [0.849, 3.378, 9.454], [1.538, 8.068, 6.009], [9.853, 0.628, 8.277], [2.889, 5.972, 6.337], [6.051, 10.086, 6.156], [10.288, 7.519, 11.455], [1.402, 1.849, 9.471], [4.785, 4.361, 5.433], [3.318, 2.97, 16.441], [3.642, 5.857, 11.631], [4.268, 3.125, 13.266], [0.354, 0.62, 9.544], [9.567, 6.902, 5.789], [10.015, 3.359, 10.431], [5.402, 7.78, 16.29], [7.644, 8.377, 10.802], [9.976, 4.324, 5.757], [4.895, 9.647, 8.477], [7.15, 6.618, 8.39], [6.222, 2.207, 5.596], [10.294, 4.57, 16.396], [1.072, 7.442, 10.508], [7.487, 4.775, 5.324], [0.604, 3.731, 7.881], [3.409, 4.463, 6.316], [5.507, 8.925, 7.159], [6.265, 3.812, 5.882], [5.997, 2.501, 10.923], [1.899, 11.305, 17.828], [0.049, 7.833, 8.178], [8.388, 7.445, 14.048], [2.859, 7.511, 6.777], [9.608, 6.041, 11.658], [9.984, 9.557, 6.178], [4.196, 6.9, 15.579], [9.77, 0.587, 6.67], [8.552, 4.658, 21.678], [1.559, 9.909, 21.685], [6.803, 11.323, 22.163], [3.303, 2.263, 23.692], [6.129, 2.264, 16.218], [3.694, 1.825, 18.275], [1.606, 4.769, 19.62], [5.054, 3.41, 23.266], [0.47, 7.444, 13.005], [1.887, 5.724, 17.751], [3.308, 9.954, 23.643], [1.672, 9.924, 19.519], [0.5, 9.966, 15.987], [1.556, 7.187, 21.875], [6.805, 7.514, 23.687], [7.844, 2.537, 18.771], [6.804, 6.073, 22.162], [1.555, 4.659, 21.681], [8.884, 8.018, 18.744], [5.057, 4.656, 21.679], [3.304, 11.322, 22.166], [6.77, 8.634, 19.844], [8.554, 9.907, 21.681], [3.327, 5.134, 16.491], [-0.194, 7.514, 23.69], [5.053, 1.936, 21.878], [6.805, 2.264, 23.688], [6.782, 11.269, 19.941], [8.398, 5.825, 15.668], [7.69, 1.544, 14.746], [8.553, 3.411, 23.263], [3.306, 4.705, 23.637], [3.264, 8.698, 19.714], [1.557, 8.658, 23.267], [1.555, 1.937, 21.877], [-0.196, 2.265, 23.69], [3.306, 7.512, 23.688], [4.9, 5.233, 17.683], [6.809, 6.916, 16.364], [3.365, 5.809, 20.11], [-0.196, 11.324, 22.166], [3.305, 6.073, 22.161], [8.453, 9.862, 19.465], [0.112, 6.102, 19.89], [4.9, 4.644, 19.578], [7.112, 7.021, 18.544], [6.561, 5.799, 19.951], [-0.245, 10.68, 19.941], [0.253, 3.405, 19.107], [5.055, 8.659, 23.263], [1.555, 3.41, 23.265], [-0.196, 9.955, 23.641], [4.954, 9.532, 19.535], [3.415, 11.218, 19.948], [7.832, 10.262, 17.541], [8.554, 1.934, 21.875], [0.016, 6.96, 18.044], [5.053, 9.908, 21.678], [6.44, 10.767, 16.359], [4.993, 10.785, 17.768], [5.055, 7.185, 21.873], [5.511, 2.64, 19.157], [6.802, 9.956, 23.638], [9.039, 2.245, 12.858], [6.805, 4.707, 23.639], [10.048, 1.818, 16.869], [-0.198, 4.706, 23.636], [-0.196, 6.074, 22.163], [8.555, 8.659, 23.266], [8.555, 7.186, 21.875], [0.973, 8.571, 18.34], [9.358, 3.408, 17.841], [1.346, 4.894, 12.464], [2.917, 2.209, 15.334], [7.194, 2.672, 15.481], [8.673, 1.238, 13.766], [6.732, 2.009, 19.276], [9.888, 7.192, 16.095], [9.107, 10.486, 13.754], [10.006, 5.143, 14.235], [7.334, 7.165, 13.255], [1.767, 5.115, 15.094], [4.578, 6.359, 13.428], [3.148, 3.474, 19.157], [3.763, 1.966, 14.277], [8.508, 5.557, 17.766], [0.482, 4.884, 15.3], [5.666, 9.131, 15.433], [4.33, 4.467, 14.179], [6.611, 6.069, 13.58], [10.015, 8.81, 14.645], [7.803, 3.867, 15.579]]}, "run_times": ["melt and quench of 2 cells with the learned potential PET-MAD, 64 runs (164 atoms): 1,990 to 3,538 s each on 4 vCPUs (AMD EPYC, Intel Xeon).", "r²SCAN relaxation, 128 runs (164 atoms): 103 to 1,039 s each on 16 vCPUs (AMD EPYC, Intel Xeon).", "HSE06 single point, 4 runs (164 atoms): 439 to 869 s each on 16 vCPUs (AMD EPYC, Intel Xeon)."]}